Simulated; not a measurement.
{"formula": "FeCo5In4", "space_group": "P4/mmm", "property": "magnetocrystalline anisotropy and orbital moments", "method": {"name": "r²SCAN with spin–orbit coupling, in the projected form, by second variation, summed by tetrahedra", "program": "dft", "known_error": "On 20 ferromagnetic metals in our tests, given their measured structures and orders, it had the measured easy direction for 16 and the anisotropy constant within a factor of two for 10, but another order can reverse its sign. r²SCAN has no unique form for spins that can tilt. On 60 random magnets with small cells, in the DFT code but with smearing, older PAW data and coarser k-meshes, the spin–orbit part in its multicollinear form, which we trust less, differed from the projected form's by a median of 21%, and had the other sign for 6. In the projected form, second variation came within 10% of self-consistent runs for 56 of the 58 of those that had both."}, "notes": ["The anisotropy is for 0 K, and includes the dipolar energy. We haven't tested the orbital moments against measurements.", "The remaining notes are on the crystal's structure and ground state.", "r²SCAN puts the magnetic metals Cr, Fe and Co too low in energy beside many of their compounds, so one that has been made can seem unstable, most of all where that element is among its competing phases.", "r²SCAN can give a metal moments that are too large, or that the real one lacks, and can choose the wrong order."], "caution": "Some of these results are doubtful; see the notes after them.", "structure": {"cell": {"a": 3.053, "c": 15.374}, "sites": [["Fe", "1a", 0, 0, 0], ["Co", "1d", 0.5, 0.5, 0.5], ["Co", "2h", 0.5, 0.5, 0.0846], ["Co", "2h", 0.5, 0.5, 0.2935], ["In", "2g", 0, 0, 0.1906], ["In", "2g", 0, 0, 0.3961]], "relaxed_in": "r²SCAN", "starting_structure": "a guess, made by putting other elements into a known structure and scaling its cell"}, "values": {"anisotropy_constant_MJ_per_m3": -0.051, "anisotropy_energy_meV_per_magnetic_atom": -0.0075, "easy_plane_at_right_angles_to": "c", "direction_is_clear_of_the_k_point_error": false, "spin_magnetisation_T": 0.47, "orbital_moments_μB": {"spins along c": {"Fe": 0.05, "Co1": 0.05, "Co2": 0.064, "Co3": 0.052}, "spins along a": {"Fe": 0.05, "Co1": 0.071, "Co2": 0.07, "Co3": 0.054}}}, "ground_state": {"method": "r²SCAN", "program": "dft", "energy_above_hull_meV_per_atom": 173, "magnetic_order": "ferrimagnetic"}, "notes_on_the_results": {"notes": ["In the calculated order, spins are parallel out to 3.05 Å, and opposed in all of the Co1–Co3 pairs at 3.17 Å and in all of the Co2–Co3 pairs at 3.21 Å. An element's sites are numbered as they come in the structure. The real crystal's pattern can be another.", "Spin–orbit coupling is added to the collinear state by second variation. In r²SCAN the spin moments within atomic spheres are Fe 3.12, Co1 1.27, Co2 1.64, Co3 −0.80 μB. The magnetic atoms are taken to be those of Fe, Co1, Co2 and Co3.", "The spins come out lying in the plane at right angles to c. Along c they cost 0.0075 meV per magnetic atom more, so K = −0.051 MJ/m³, to within about 0.035 from the k-points and how they are summed. K is too near its error, so which direction is easier isn't settled.", "In meV per magnetic atom, the energy along a less that along c is made of +0.031 from spin–orbit coupling in second variation with smearing, +0.005 from removing the smearing and −0.044 from the dipolar fields between the atoms (without a sample's shape). Half the change in each element's spin–orbit energy is Fe +0.000, Co −0.016, In +0.046. That splits what two elements cause together equally between them, and would add up to the first part if second order were exact.", "Orbital moments are means over a site's atoms, projected on orthogonalised (Löwdin) atomic orbitals, in second variation, and positive where parallel to the atom's spin.", "The anisotropy field 2|K|/M would be 0.272 T, but no field, magnetic hardness or energy product is given as a value, since K's sign isn't settled.", "The dipolar part is summed over the spin density of the run without spin–orbit coupling. It leaves out each atom's field on itself, taking an atom to be all the points that lie nearest to it. With touching spheres as the atoms, it would be −0.043 meV per magnetic atom, in place of −0.044.", "In its projected form, r²SCAN sees the spin density only along the direction that is being tested, so a tilt of the spins away from that direction has no exchange field.", "The finest k-mesh has 2,304 points. The directions' energies are summed on it by tetrahedra, which have no smearing but converge more slowly with the k-mesh. The density, the spin and orbital moments and the elements' shares have a Gaussian smearing of 0.1 eV. The PAW data and the cutoff, of 561 eV, are the defaults of the DFT code."]}, "run_times": {"this_property": ["r²SCAN single point (10 atoms, 288 k-points, spin-polarised): 20 s on 4 vCPUs (Intel Xeon).", "NumPy and SciPy, dipolar sum over the spin density: 4 s on 4 vCPUs (Intel Xeon).", "r²SCAN single point with force-theorem magnetic anisotropy, continued from the converged state (10 atoms, 288 k-points, 2,304-point k-mesh for the non-self-consistent bands, spin-polarised): 2.9 min on 4 vCPUs (Intel Xeon).", "Together these used 13 vCPU-minutes."]}}